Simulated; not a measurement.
{"formula": "FeCoAlSi", "space_group": "F-43m", "property": "plasma frequency and Fermi velocity", "method": {"name": "r²SCAN", "program": "The DFT code and BoltzTraP2 26.3.1", "known_error": "In our tests on 28 metals, its plasma frequencies missed the measured ones by 13% in the median and were mostly too high, most of all in the magnets Fe and FeSn, at 1.7 and 2.6 times the measured."}, "notes": ["BoltzTraP2 interpolated the bands from 224 irreducible k-points. The sums over the Fermi surface are at 300 K, without spin–orbit coupling, averaged over magnetic domains. The plasma frequency is Drude's, unscreened. All electrons are taken to have one mean free path λ, which isn't calculated. Correlations that make electrons heavier are left out.", "These are the figures of the magnetic order that is given, and can change much with that order.", "The remaining notes are on the crystal's structure and ground state.", "r²SCAN puts the magnetic metals Cr, Fe and Co too low in energy beside many of their compounds, so one that has been made can seem unstable, most of all where that element is among its competing phases.", "r²SCAN can give a metal moments that are too large, or that the real one lacks, and can choose the wrong order."], "caution": "The crystal's structure or ground state is in some doubt; see the notes after the results.", "values": {"plasma_frequency_eV": 3.39, "rms_fermi_velocity_1e5_m_per_s": 4.71, "resistivity_times_mean_free_path_1e-16_ohm_m2": 23.5}, "structure": {"cell": {"a": 5.549}, "sites": [["Fe", "4a", 0, 0, 0], ["Co", "4b", 0.5, 0.5, 0.5], ["Al", "4c", 0.25, 0.25, 0.25], ["Si", "4d", 0.75, 0.75, 0.75]], "relaxed_in": "r²SCAN", "starting_structure": "a calculated one from the Alexandria database"}, "ground_state": {"method": "r²SCAN", "program": "dft", "energy_above_hull_meV_per_atom": 20, "magnetic_order": "antiferromagnetic"}, "notes_on_the_results": {"notes": ["On their own k-mesh, these sums have 0.21 states per eV and atom at the Fermi level.", "The remaining notes are on the crystal's structure and ground state.", "In its magnetic order, a distortion strains the crystal by up to 0.7%, which is averaged out in the structure that is given."]}, "run_times": {"this_property": ["r²SCAN single point with band energies, 3 runs (8 atoms, 972 k-points, spin-polarised): from 9 s (bands at 100 k-points) to 17 s (bands at 320 k-points) on 16 vCPUs (AMD EPYC), summing to 39 s.", "BoltzTraP2, band interpolation and Boltzmann transport, 2 runs (8 atoms, 12 bands): 7 s (100 irreducible k-points) and 11 s (224 irreducible k-points) on 4 vCPUs (AMD EPYC).", "Together these used 12 vCPU-minutes."]}}